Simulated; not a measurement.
{"formula": "Ho3CuSiS7", "space_group": "P6_3", "property": "surface energy and band edges", "of": {"face": "(0 0 0 1)", "terminations": ["S, with 3 Ho at 1.25 Å beneath it as cut", "Si, with 3 S at 0.85 Å beneath it as cut"]}, "method": {"name": "r²SCAN on a slab", "program": "our DFT code"}, "notes": ["The cut isn't flat, but goes round some atoms.", "The cut breaks 10.8 Ho–S (2.80 to 3.14 Å) and 2.4 Si–S (2.10 Å) bonds per nm², besides 1.2 Cu–Cu (2.84 Å) contacts, for the two new faces together.", "The slab's two sides differ, so its energy and stress are their means, and any pair of numbers is in the order of the terminations.", "The slab is bare and stoichiometric. A learned potential (PET-OMat) chose its cut.", "The remaining notes are on the crystal's structure and ground state.", "Ho is calculated as trivalent, with its 4f electrons held in the core, so their moment and levels are left out. Its PAW file is pslibrary's, regenerated with an added f projector that was set by agreement with VASP.", "r²SCAN puts Cu's and Ag's filled d levels too high, so such a compound's gap is typically 0.6 to 1.1 eV too narrow, and can close."], "caution": "Some of these results are doubtful; see the notes after them.", "structure": {"cell": {"a": 9.817, "c": 5.685}, "sites": [["Ho", "6c", 0.1303, 0.3576, 0], ["Cu", "2a", 0, 0, 0.4515], ["Si", "2b", "1/3", "2/3", 0.5892], ["S", "2b", "1/3", "2/3", 0.2197], ["S", "6c", 0.0958, 0.2579, 0.4687], ["S", "6c", 0.1058, 0.5824, 0.7388]], "relaxed_in": "r²SCAN", "starting_structure": "a calculated one from the Materials Project", "slab": {"atoms": 72, "thickness_A": 17.1, "surface_cell": {"a": 9.82, "b": 9.82, "gamma": 120.0}}}, "values": {"mean_surface_energy_J_per_m2": null, "ionisation_energy_eV": null, "electron_affinity_eV": null}, "ground_state": {"method": "r²SCAN", "program": "our DFT code", "energy_above_hull_meV_per_atom": 0, "magnetic_order_without_4f_moments": "none"}, "notes_on_the_results": {"notes": ["As cut, the slab has an electric field inside, from a polar cut or from charge that passes between its sides, and it wasn't relaxed. Another termination of this face needn't have one. Such a field tilts a slab's levels, and makes its energy depend on its thickness. So its figures are unreliable, and none is given as a value."], "on_the_method": {"known_error": "None applies, since it gives no value."}}, "run_times": {"this_property": ["The learned potential PET-OMat, first guess at the structure, which DFT may not use (24 atoms): 12 s on 4 vCPUs (Intel Xeon).", "The learned potential PET-OMat, screening and relaxations of candidate slabs, 5 runs (at most 128 atoms): from 64 s (1 face) to 12 min (13 faces) on 16 vCPUs, summing to 20 min.", "Our DFT code, r²SCAN relaxation in a fixed cell, 6 runs (cell with vacuum): from 32 s (48 atoms, 6 k-points, 5 steps) to 99 s (120 atoms, 3 k-points, 6 steps) on 16 vCPUs (AMD EPYC), summing to 5.9 min.", "Our DFT code, r²SCAN single point, 23 runs: from 15 s (48 atoms, 6 k-points, cell with vacuum) to 15 min (120 atoms, 30 k-points, cell with vacuum) on 16 vCPUs (AMD EPYC), summing to 67 min.", "Our DFT code, r²SCAN single point, 5 runs (24 atoms): from 20 s (45 k-points) to 34 s (36 k-points) on 4 vCPUs (AMD EPYC), summing to 2.3 min.", "Our DFT code, r²SCAN single point with band energies, 3 runs (bands at 18 k-points, cell with vacuum): from 99 s (72 atoms, 12 k-points) to 5.1 min (120 atoms, 8 k-points) on 16 vCPUs, summing to 11 min.", "Our DFT code, r²SCAN single point with band energies (24 atoms, 36 k-points, bands at 1 k-point): 21 s on 4 vCPUs (AMD EPYC).", "Our DFT code, HSE06 single point with band energies (24 atoms, 36 k-points, bands at 2 k-points): 3.6 min on 16 vCPUs (AMD EPYC).", "Our DFT code, HSE06 single point, 3 runs (cell with vacuum): from 28 min (48 atoms, 6 k-points) to 36 min (72 atoms, 3 k-points) on 16 vCPUs (AMD EPYC), summing to 95 min.", "Together these used 54 vCPU-hours.", "These runs were for 9 cuts of its faces together."]}}